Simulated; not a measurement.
{"formula": "Sc3RhIn3Ge2", "space_group": "P-62m", "property": "orbital make-up of the electronic states", "method": {"name": "r²SCAN, with Löwdin's projections of the states", "program": "our DFT code", "known_error": "In our tests on 61 crystals, our DFT code and VASP agreed within 0.05 eV on a centre and 1 point on a share nine times in ten, but another choice of orbitals often changes a share by 10 to 60% of itself, and typically moves a centre by 0.1 eV, or by 0.3 for an early metal's d and 0.7 for a metal's p."}, "notes": ["Our DFT code projects the states on free atoms' orbitals, made orthogonal by Löwdin's method, and our own script averages over energy, so counts and shares are approximate.", "A shell's centre is the mean energy of the middle 80% of its filled states, over all its element's atoms, and its marks are the means around their 10% and 90% points. Its count includes its share of the bonds, so a formally empty shell has one too.", "Energies are from the Fermi level, and states are counted down to −12 eV, or −17 for Sc 3d, In 5s, In 5p, Ge 4s and Ge 4p. A shell may have gaps between its marks, so its centre is a mean and needn't be a level. Weight in a distant band can pull a mark far out, and the centre too.", "Densities of states are of both spins, and are converged to about 5%, except beside narrow peaks and in dips. Those at the Fermi level are averaged over about 0.1 eV, so beside a steep edge they take in its tail.", "The rest of the states lies in shells that aren't named, such as most elements' outer s, or in no orbital, as between the atoms. Most metals' empty p shells aren't projected on, so their neighbours' counts and shares take in part of that weight.", "The d shell of Sc is wide enough to take in part of the neighbours' states, so its weight in the filled states and at the Fermi level can be too high.", "These states are calculated without spin–orbit coupling, which would split In 5p."], "values": {"filled_shells": {"Sc 3d": {"electrons_per_atom": 1.8, "centre_eV": -2.16, "lower_mark_eV": -6.1, "upper_mark_eV": -0.3}, "Rh 4d": {"electrons_per_atom": 8.4, "centre_eV": -2.89, "lower_mark_eV": -4.3, "upper_mark_eV": -1.8}, "In 5s": {"electrons_per_atom": 1.0, "centre_eV": -6.83, "lower_mark_eV": -10.3, "upper_mark_eV": -2.7}, "In 5p": {"electrons_per_atom": 2.2, "centre_eV": -3.91, "lower_mark_eV": -9.0, "upper_mark_eV": -1.1}, "Ge 4s": {"electrons_per_atom": 1.3, "centre_eV": -9.34, "lower_mark_eV": -10.9, "upper_mark_eV": -4.7}, "Ge 4p": {"electrons_per_atom": 3.2, "centre_eV": -3.39, "lower_mark_eV": -6.8, "upper_mark_eV": -1.5}}, "states_at_the_fermi_level_per_eV_per_atom": 0.31, "mean_states_per_eV_per_atom_in_ranges_from_the_fermi_level": {"−1.5 to 0 eV": 0.37, "−0.3 to 0 eV": 0.28, "0 to 0.3 eV": 0.45, "0 to 1.5 eV": 0.73}, "shares_at_the_fermi_level_percent": {"Sc 3d": 66, "In 5p": 15, "Rh 4d": 8, "Ge 4p": 4, "In 5s": 1, "Ge 4s": 1, "the rest": 5}, "states_at_the_fermi_level_per_eV_per_atom_of_its_element": {"Sc 3d": 0.61, "Rh 4d": 0.21, "In 5s": 0.012, "In 5p": 0.14, "Ge 4s": 0.015, "Ge 4p": 0.061}}, "structure": {"cell": {"a": 7.063, "c": 4.125}, "sites": [["Sc", "3f", 0.4051, 0, 0], ["Rh", "1a", 0, 0, 0], ["In", "3g", 0.7505, 0, 0.5], ["Ge", "2d", "1/3", "2/3", 0.5]], "relaxed_in": "r²SCAN", "starting_structure": "a calculated one from the Alexandria database"}, "ground_state": {"method": "r²SCAN", "program": "our DFT code", "energy_above_hull_meV_per_atom": 35, "magnetic_order": "none"}, "notes_on_the_results": {"notes": ["Within 1.5 eV of the Fermi level the density of states, per eV and atom and averaged over about 0.1 eV, is highest (1.22) at +0.85 eV. It stays above half of that from +0.28 to +1.18 eV. Within 1.5 eV of the Fermi level it is lowest (0.23) at −0.60 eV."]}, "run_times": {"this_property": ["Our DFT code, r²SCAN single point with density of states (9 atoms, 324 k-points, 1,936-point k-mesh for the density of states): 23 s on 16 vCPUs (AMD EPYC)."]}}